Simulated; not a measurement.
{"title": "The residual resistivity of Mo3Al (A15) with a long-range order of 0.00", "composition, at.%": {"Al": 25.0, "Mo": 75.0}, "the perfect crystal": "Mo3Al (A15), Pm-3n (223)", "series": ["The residual resistivity of Mo3Al (A15) as it loses its order", "The residual resistivity of aluminides with a long-range order of about 0"], "method": "The Kubo–Greenwood formula, summed by our own script on the levels and velocities of plane-wave PAW DFT in VASP 6.6.1, in r²SCAN, PBEsol and LDA, all on structures that PBEsol relaxed at 400 eV on 2×2×2 k-points. Each method has one self-consistent run on each cell, on 8 other inequivalent k-points, at 400 eV, with a Gaussian smearing of 0.1 eV and the PBE PAW datasets Al and Mo. The runs have no spin, and no moments were tried. A periodic cell conducts perfectly by itself, so each one's conductivity, as a mean over directions, was summed with an added scattering rate η of 0.1 to 0.5 eV (a Lorentzian's half width), and fitted to 1/(ρ + aη) + cη. The result is the cells' mean ρ, and the extrapolation is our own. The atoms are at rest, so it leaves out phonons, as well as grain boundaries, surfaces, spin–orbit coupling and localisation beyond the cell.", "structures found by": "Three supercells of different shapes each had 48 Al and 144 Mo sites. In each, 36 random atoms of each element swapped places. The long-range order is 1 less the shares of each element's sites that hold the other, so that 0 is random. Each cell was shaken and relaxed on the learned potential PET-MAD, and PBEsol then relaxed its atoms and its cell. The disorder is frozen in, and wasn't annealed. We didn't calculate whether the crystal would hold so much, or would hold it in this form, so a real film may instead have other defects, clusters or a second phase.", "our tests": "We compared about 680 of our results with about 3 defects for each 100 sites, in PBEsol, with the dilute limit by another method and program, which they needn't match exactly. In hosts with ample carriers, about 530 defects with no spin gave a median of 0.99 times that limit, with four fifths between 0.78 and 1.22 times, and all between 0.3 and 2.5. Another 70 weak scatterers, whose limit is under 5 µΩ·cm, gave 0.8 to 2.3 times, and 34 that were run with spin 0.2 to 1.9. In semimetals and other hosts with few carriers, 46 gave 0.1 to 3.3 times. That leaves out the cases that we call unresolved and ten whose guests lay in another place, and no larger amount was compared. The functionals share these errors, so their spread is no bound on them.", "lab check": "This method narrowly passed its lab check on crystals. r²SCAN (or PBEsol, for three with moments) was off by a factor of 1.32 on average, where our limit for passing is 1.35, against the measured residual resistivities of 21 crystals with 2 to 26% of vacancies or solutes. It gave 0.6 to 1.3 times the measured value, but 3.5 times for one nitride whose perfect crystal is unstable. It put in the right order all ten pairs that differ only in amount, and whose measured values differ by over 20%. None had interstitials or exchanged atoms, and none was of NiAl, TiN, Ru, Mo, Rh or Ir.", "results": {"r²SCAN": {"the residual resistivity, in µΩ·cm": 109, "the same from each cell alone, µΩ·cm": [108, 111, 108], "the same from η of 0.2 to 0.6 eV, µΩ·cm": 109, "states at the Fermi level, per eV and atom": 0.64, "the perfect crystal's states there": 0.4, "energy over the perfect crystal, eV per atom": 0.273}, "PBEsol": {"the residual resistivity, in µΩ·cm": 105, "the same from each cell alone, µΩ·cm": [104, 107, 104], "the same from η of 0.2 to 0.6 eV, µΩ·cm": 106, "states at the Fermi level, per eV and atom": 0.69, "the perfect crystal's states there": 0.4, "energy over the perfect crystal, eV per atom": 0.263}, "LDA": {"the residual resistivity, in µΩ·cm": 104, "the same from each cell alone, µΩ·cm": [103, 106, 104], "the same from η of 0.2 to 0.6 eV, µΩ·cm": 105, "states at the Fermi level, per eV and atom": 0.69, "the perfect crystal's states there": 0.4, "energy over the perfect crystal, eV per atom": 0.27}}, "the methods' range, as % of their mean": 5, "the relaxed cells, in PBEsol": {"density, g/cm³": 8.57, "the perfect crystal's density, g/cm³": 8.84, "swelling over the perfect crystal with as many sites, % by volume (unsure by 0.5 points or more)": 3.2, "the largest principal strain of any cell against the perfect crystal, at equal volumes, % (unsure by up to 2 points)": 0.5, "rms move of the atoms from their sites, Å": 0.07, "shortest and typical distance from an atom of the first element to the nearest of the second, Å": {"Al–Al": [2.47, 2.73], "Al–Mo": [2.48, 2.54], "Mo–Mo": [2.29, 2.44]}}, "the first cell": {"vectors, Å": [[0.02, -9.9, -9.939], [-0.059, -9.904, 9.943], [-14.884, -0.03, 0.06]], "atoms, Å": [["Al", -8.67, -9.86, -2.39], ["Al", -7.48, -8.69, -4.8], ["Al", -7.54, -6.25, 0.06], ["Al", -7.47, -6.21, 5.04], ["Al", -7.53, -12.38, 7.48], ["Al", -6.18, -4.97, -2.54], ["Al", -6.2, -4.97, 2.59], ["Al", -9.96, -2.42, 1.23], ["Al", -7.54, -3.69, -0.01], ["Al", -9.97, -12.45, -3.67], ["Al", -9.94, -12.48, -1.17], ["Al", -10.0, -9.91, 9.95], ["Al", -6.21, -10.08, -7.49], ["Al", -9.87, -7.45, -6.16], ["Al", -5.05, -14.85, -0.06], ["Al", -3.75, -14.79, 2.64], ["Al", -5.12, -12.35, 1.29], ["Al", -5.01, -12.39, 3.78], ["Al", -2.49, -11.1, -0.04], ["Al", -2.44, -13.62, -0.03], ["Al", -2.54, -8.67, 5.01], ["Al", -4.88, -4.98, 0.01], ["Al", -2.49, -12.34, -7.47], ["Al", -2.49, -3.73, 0.04], ["Al", -2.48, -12.41, -2.5], ["Al", -3.74, -14.89, -2.54], ["Al", -4.97, -12.32, -3.74], ["Al", -5.01, -9.95, 9.92], ["Al", -5.04, -17.36, 1.22], ["Al", -4.85, -7.38, -6.2], ["Al", -2.4, -16.12, -0.08], ["Al", -14.83, -14.89, 0.04], ["Al", -11.19, -14.8, 2.55], ["Al", -14.82, -12.42, 1.28], ["Al", -12.45, -11.18, 0.04], ["Al", -11.18, -9.91, 2.46], ["Al", -0.1, -9.94, 4.95], ["Al", -12.48, -8.65, 5.08], ["Al", -0.1, -12.39, 6.25], ["Al", -14.86, -2.45, -1.14], ["Al", -12.43, -11.19, 5.05], ["Al", -0.02, -4.97, 0.04], ["Al", -13.66, -5.01, 2.61], ["Al", -12.36, -3.73, -0.01], ["Al", 0.0, -9.93, -9.9], ["Al", -12.43, -17.35, 2.49], ["Al", -13.63, -9.97, -7.42], ["Al", -0.06, -7.39, -6.22], ["Mo", -9.92, -14.86, 0.09], ["Mo", -7.51, -12.43, 2.55], ["Mo", -8.65, -14.97, 2.59], ["Mo", -6.29, -14.9, 2.53], ["Mo", -9.94, -12.39, 1.38], ["Mo", -10.03, -12.41, 3.8], ["Mo", -7.48, -11.17, 0.03], ["Mo", -7.48, -13.65, 0.06], ["Mo", -9.92, -9.96, -4.87], ["Mo", -7.43, -7.42, -2.39], ["Mo", -6.13, -9.93, -2.46], ["Mo", -9.89, -7.51, -3.61], ["Mo", -9.91, -7.48, -1.17], ["Mo", -7.42, -6.16, -4.91], ["Mo", -9.94, -10.0, 0.05], ["Mo", -7.48, -7.41, 2.52], ["Mo", -8.66, -9.93, 2.53], ["Mo", -6.22, -9.95, 2.53], ["Mo", -9.92, -7.49, 1.29], ["Mo", -9.94, -7.45, 3.77], ["Mo", -7.44, -8.76, 0.03], ["Mo", -9.97, -9.93, 4.97], ["Mo", -7.49, -7.44, 7.48], ["Mo", -8.74, -9.91, 7.48], ["Mo", -6.25, -9.93, 7.48], ["Mo", -9.96, -7.42, 6.24], ["Mo", -9.94, -17.36, -1.22], ["Mo", -7.48, -8.74, 5.01], ["Mo", -9.91, -5.03, -4.9], ["Mo", -8.73, -4.99, -2.43], ["Mo", -10.02, -12.4, 6.25], ["Mo", -9.94, -2.49, -1.29], ["Mo", -7.48, -11.17, 5.01], ["Mo", -7.48, -13.64, 5.03], ["Mo", -9.96, -4.98, 0.02], ["Mo", -7.51, -2.54, 2.45], ["Mo", -8.76, -4.94, 2.48], ["Mo", -9.97, -12.4, -6.19], ["Mo", -7.5, -1.16, 0.02], ["Mo", -9.91, -14.85, -4.94], ["Mo", -7.4, -12.34, -2.43], ["Mo", -8.67, -14.83, -2.46], ["Mo", -6.27, -14.84, -2.52], ["Mo", -7.47, -11.23, -4.93], ["Mo", -7.45, -13.54, -4.98], ["Mo", -7.39, -7.55, -7.37], ["Mo", -8.74, -9.9, -7.39], ["Mo", -9.9, -17.34, 1.2], ["Mo", -7.45, -16.12, 0.04], ["Mo", -7.45, -18.6, 0.05], ["Mo", -2.43, -12.39, 2.46], ["Mo", -1.25, -14.89, 2.43], ["Mo", -5.0, -9.88, -4.99], ["Mo", -2.49, -7.44, -2.5], ["Mo", -3.71, -9.93, -2.51], ["Mo", -1.24, -9.9, -2.48], ["Mo", -4.99, -7.42, -3.65], ["Mo", -4.98, -7.43, -1.23], ["Mo", -2.5, -6.19, -4.99], ["Mo", -2.51, -8.62, -5.01], ["Mo", -4.96, -9.93, 0.03], ["Mo", -2.51, -7.44, 2.55], ["Mo", -3.75, -9.94, 2.55], ["Mo", -1.28, -9.87, 2.51], ["Mo", -5.01, -7.4, 1.28], ["Mo", -5.01, -7.4, 3.74], ["Mo", -2.47, -6.27, 0.0], ["Mo", -2.5, -8.6, 0.02], ["Mo", -5.0, -9.93, 5.0], ["Mo", -2.5, -7.4, 7.43], ["Mo", -3.79, -9.88, 7.43], ["Mo", -1.28, -9.91, 7.43], ["Mo", -4.99, -7.38, 6.21], ["Mo", -4.99, -17.35, -1.32], ["Mo", -2.53, -6.13, 5.01], ["Mo", -4.97, -4.96, -4.93], ["Mo", -2.49, -2.48, -2.41], ["Mo", -3.63, -4.96, -2.44], ["Mo", -1.23, -4.91, -2.47], ["Mo", -5.0, -12.42, 6.3], ["Mo", -4.96, -2.51, -1.26], ["Mo", -2.56, -11.22, 5.0], ["Mo", -2.54, -13.61, 4.99], ["Mo", -3.67, -4.98, 2.47], ["Mo", -1.31, -4.93, 2.46], ["Mo", -5.03, -2.51, 1.28], ["Mo", -4.97, -12.37, -6.28], ["Mo", -2.48, -1.2, -0.01], ["Mo", -4.98, -14.78, -4.96], ["Mo", -1.19, -14.85, -2.46], ["Mo", -4.97, -12.36, -1.2], ["Mo", -2.51, -11.12, -4.96], ["Mo", -2.5, -13.58, -5.0], ["Mo", -2.52, -17.27, 2.38], ["Mo", -3.64, -9.85, -7.43], ["Mo", -1.3, -9.86, -7.42], ["Mo", -2.55, -18.63, -0.06], ["Mo", -12.49, -12.38, 2.57], ["Mo", -13.75, -14.94, 2.59], ["Mo", -0.1, -12.45, 3.7], ["Mo", -12.39, -13.73, 0.12], ["Mo", -14.88, -9.87, -4.92], ["Mo", -12.4, -7.46, -2.44], ["Mo", -13.64, -9.91, -2.41], ["Mo", -11.24, -9.97, -2.4], ["Mo", -0.01, -7.4, -3.67], ["Mo", -0.02, -7.45, -1.23], ["Mo", -12.42, -6.22, -4.93], ["Mo", -12.34, -8.71, -4.94], ["Mo", -14.9, -9.93, 0.09], ["Mo", -12.42, -7.47, 2.59], ["Mo", -13.75, -9.94, 2.57], ["Mo", -14.9, -7.41, 1.33], ["Mo", -14.9, -7.41, 3.82], ["Mo", -12.4, -6.3, 0.07], ["Mo", -12.4, -8.64, 0.09], ["Mo", -12.43, -17.33, -2.43], ["Mo", -13.73, -9.92, 7.51], ["Mo", -11.21, -9.88, 7.42], ["Mo", -14.92, -7.45, 6.26], ["Mo", -14.91, -17.39, -1.17], ["Mo", -12.42, -6.13, 5.0], ["Mo", -0.07, -14.85, 4.97], ["Mo", -12.46, -12.4, 7.49], ["Mo", -13.62, -4.95, -2.4], ["Mo", -11.17, -4.99, -2.42], ["Mo", -12.46, -13.72, 5.03], ["Mo", -12.39, -2.51, 2.49], ["Mo", -11.13, -4.94, 2.51], ["Mo", -14.86, -2.49, 1.43], ["Mo", -14.88, -12.37, -6.13], ["Mo", -12.4, -1.19, 0.03], ["Mo", -0.02, -14.79, -4.95], ["Mo", -12.44, -12.42, -2.42], ["Mo", -13.65, -14.91, -2.41], ["Mo", -11.17, -14.85, -2.44], ["Mo", -0.02, -12.34, -3.73], ["Mo", -14.85, -12.36, -1.25], ["Mo", -12.44, -11.16, -4.94], ["Mo", -12.41, -13.62, -4.91], ["Mo", -11.08, -9.86, -7.36], ["Mo", -14.91, -17.41, 1.2], ["Mo", -12.39, -16.11, 0.07], ["Mo", -12.44, -18.63, 0.06]]}, "run_times": ["relaxations with the learned potential PET-MAD, and not DFT, 4 runs (192 atoms): 30 to 1,833 s each on 4 vCPUs (AMD EPYC, Intel Xeon).", "PBEsol relaxation, in VASP, 4 runs (192 atoms): 812 to 2,844 s each on 32 vCPUs (AMD EPYC, Intel Xeon).", "r²SCAN single point with optical matrix elements, in VASP, 6 runs (192 atoms): 1,149 to 2,938 s each on 32 vCPUs (AMD EPYC, Intel Xeon).", "PBEsol single point with optical matrix elements, in VASP, 6 runs (192 atoms): 1,198 to 2,035 s each on 32 vCPUs (AMD EPYC, Intel Xeon).", "LDA single point with optical matrix elements, in VASP, 6 runs (192 atoms): 914 to 4,967 s each on 32 vCPUs (AMD EPYC, Intel Xeon)."]}